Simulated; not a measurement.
{"formula": "CaMoF6", "space_group": "C2/m", "property": "relaxed structure and formation energy", "method": {"name": "r²SCAN+U (U = 2.7 eV on Mo)", "program": "dft", "known_error": "On oxides and halides with a U in our tests, it missed measured formation enthalpies by 0.03 eV per atom and volumes by 1% on average. Its competing phases and elements may have used any of our builds. Put on one zero, their energies agreed within 0.13 meV per atom in nine of ten, but about one magnetic run in fifty ended in another state."}, "notes": ["The hull is built from a list of measured and predicted phases of these elements, in the same method. Most of those were relaxed by a learned potential and then loosely by DFT, which in a few left the potential's cell as it was.", "The energies of the metals with a U, and of O₂, F₂ and Cl₂, each have a shift that is fitted to measured formation enthalpies.", "In our tests on fluorides of Cr and Co, the method favoured the metal's higher valence by about 0.2 eV per metal atom, which bears on the energy above the hull.", "A label such as F1 counts that element's sites, in the structure's order.", "The formation energy is relative to fcc Ca, Mo's fitted energy and F₂'s fitted energy.", "Its gap is called direct or indirect in the zone of the magnetic cell, which is twice as large as the crystal's primitive cell and folds its bands.", "The gap in r²SCAN+U may be too narrow, but a U on Mo or W can also open a gap in a crystal that is really a metal.", "r²SCAN+U can choose the wrong magnetic order, or give one to a crystal that really has none."], "caution": "Some of these results are doubtful; see the notes after them.", "structure": {"cell": {"a": 10.122, "b": 5.947, "c": 5.811, "beta": 125.65}, "sites": [["Ca", "2a", 0, 0, 0], ["Mo", "2d", 0, 0.5, 0.5], ["F", "4i", 0.2636, 0, 0.3454], ["F", "8j", 0.0411, 0.2689, 0.7709]], "relaxed_in": "r²SCAN+U (U = 2.7 eV on Mo)", "before_relaxation": {"source": "a calculated one from the Alexandria database", "space_group": "C2/m", "cell": {"a": 8.204, "b": 6.323, "c": 5.404, "beta": 114.79}, "sites": [["Ca", "2a", 0, 0, 0], ["Mo", "2d", 0, 0.5, 0.5], ["F", "4i", 0.2435, 0, 0.4294], ["F", "8j", 0.0647, 0.273, 0.7857]]}}, "values": {"formation_energy_eV_per_atom": -3.312, "energy_above_hull_meV_per_atom": 0, "band_gap_eV": 1.96, "gap_is_direct": false, "least_direct_gap_eV": 1.98, "density_g_per_cm3": 2.92, "volume_Å3_per_atom": 17.76, "magnetic_order": "antiferromagnetic", "kind_of_order_is_decided_in_this_method": false, "net_moment_μB_per_formula_unit": 0.0, "dimensions_of_bonding": 3, "is_polar": false, "nearest_neighbours_Å": {"Mo–F": 1.94, "Ca–F": 2.21}, "neighbours": {"Ca": "6 F (2 at 2.21 and 4 at 2.27 Å) [CaF₆ octahedron]", "Mo": "6 F (4 at 1.94 and 2 at 2.01 Å) [MoF₆ octahedron]", "F1": "1 Mo at 2.01 Å and 1 Ca at 2.21 Å", "F2": "1 Mo at 1.94 Å and 1 Ca at 2.27 Å"}, "lowest_mixture_of_other_formulas": [{"formula": "CaMo2F10", "space_group": "Imm2", "share_of_atoms": 0.812, "formation_energy_eV_per_atom": -3.056, "structure_is_from": "our own calculations"}, {"formula": "CaF2", "space_group": "Fm-3m", "share_of_atoms": 0.188, "formation_energy_eV_per_atom": -4.259, "structure_is_from": "the Materials Project"}], "energy_above_that_mixture_meV_per_atom": -31}, "notes_on_the_results": {"notes": ["DFT reaches this structure both by itself and after a learned potential has taken the relaxation's first steps. No distortion of lower symmetry was looked for, except any that an order of spins or orbitals brings, so the crystal may be unstable against one.", "The lowest orders that were compared lie within 1 meV per magnetic atom of each other, so in this method the crystal would order only below about 10 K, if at all, unless other pairs of spins couple more strongly.", "The crystal's relaxation moved far from the starting structure.", "Through its 6 F, Ca shares corners with 6 Mo. Through its 6 F, Mo shares corners with 6 Ca.", "Another structure of this formula, one from the Materials Project in space group R-3, lies 2 meV per atom above the crystal, which counts as a tie, and its volume is about 5% smaller.", "The magnetic order is undecided, since the lowest states are too close to rank with confidence.", "The gap depends on the order: in r²SCAN+U and on the same k-points, another state, with a net moment of 2.0 μB per formula unit, has a gap that is 0.10 eV narrower.", "Occupations of the d shells' natural orbitals, out of 1 for each spin, with U = 2.7 eV on Mo: Mo, majority 0.97 × 2, 0.30, 0.27, 0.21 and minority 0.27, 0.26, 0.17, 0.14 × 2.", "The electrons with a U may settle in several states, and this is the lowest that a search found in this cell."]}, "run_times": {"relaxation_and_ground_state": ["The learned potential PET-MAD, first guess at the structure, which DFT may not use (8 atoms): 23 s on 4 vCPUs (AMD EPYC).", "r²SCAN+U single point, 16 runs: from 6 s (8 atoms, 48 k-points, light settings) to 18 s (8 atoms, 4×4×4 k-mesh, spin-polarised) on 4 vCPUs (AMD EPYC), summing to 3.2 min.", "r²SCAN+U single point, 5 runs (spin-polarised): from 9 s (16 atoms, 72 k-points, light settings) to 15 s (16 atoms, 150 k-points) on 16 vCPUs (AMD EPYC), summing to 57 s.", "r²SCAN+U search for the lowest filling of the orbitals, 3 runs (spin-polarised, light settings): from 11 s (16 atoms, 8 k-points) to 57 s (8 atoms, 3×3×3 k-mesh) on 4 vCPUs (AMD EPYC), summing to 96 s.", "r²SCAN+U relaxation, 3 runs (spin-polarised): from 10 s (16 atoms, 32 k-points, 2 steps) to 26 s (16 atoms, 48 k-points, 13 steps) on 16 vCPUs (AMD EPYC), summing to 58 s.", "r²SCAN+U relaxation, 2 runs (8 atoms, 48 k-points, spin-polarised): 11 s (2 steps) and 20 s (9 steps) on 4 vCPUs (AMD EPYC).", "r²SCAN+U single point with band energies, 2 runs (16 atoms, 150 k-points, spin-polarised): 21 s (bands at 45 k-points) and 27 s (bands at 97 k-points) on 16 vCPUs (AMD EPYC).", "Together these used 66 vCPU-minutes."]}}